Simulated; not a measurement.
{"formula": "Tl2TiCl5F", "space_group": "I4mm", "property": "Bader charges", "method": {"name": "r²SCAN+rVV10, with Bader's analysis of the density", "program": "our DFT code", "known_error": "In our tests on over 100 crystals, our DFT code's and VASP's mean charges of an element differed by 0.01 e in the median, and by about 0.3 e at most, in perchlorates, where our DFT code's match a calculation with all the electrons."}, "notes": ["A Bader charge is not an oxidation state: in a salt it's usually smaller, and in an alloy it also counts how the atoms share the space.", "Our own script averages the atoms' charges, and gives any maximum of the density on a bond between two like atoms of a non-metal or metalloid to those atoms.", "The values leave out spin–orbit coupling.", "The remaining notes are on the crystal's structure and ground state.", "The gap of a halide in r²SCAN+rVV10 is typically 25 to 35% too narrow, by our tests."], "structure": {"cell": {"a": 6.895, "c": 9.313}, "sites": [["Tl", "4b", 0, 0.5, 0], ["Ti", "2a", 0, 0, 0.2442], ["Cl", "2a", 0, 0, 0.4963], ["Cl", "8c", 0.2416, 0.2416, 0.2488], ["F", "2a", 0, 0, 0.0496]], "relaxed_in": "r²SCAN+rVV10", "starting_structure": "a calculated one from the Alexandria database"}, "values": {"mean_charges_e": {"Tl": 0.81, "Ti": 2.19, "Cl": -0.63, "F": -0.67}, "mean_basin_volumes_Å3": {"Tl": 29.5, "Ti": 7.8, "Cl": 27.4, "F": 16.9}}, "ground_state": {"method": "r²SCAN+rVV10", "program": "our DFT code", "energy_above_hull_meV_per_atom": 14, "magnetic_order": "none"}, "run_times": {"this_property": ["Our DFT code, r²SCAN+rVV10 single point with Bader charges (9 atoms, 192 k-points): 29 s on 4 vCPUs (Intel Xeon)."]}}